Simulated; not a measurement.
{"formula": "Sr3Al2(SeO3)6", "space_group": "R-3c", "property": "relaxed structure and formation energy", "method": {"name": "r²SCAN", "program": "dft", "known_error": "On oxides and halides in our tests, it missed measured formation enthalpies by 0.07 eV per atom and volumes by 1% on average. Its competing phases and elements may have used any of our builds. Put on one zero, their energies agreed within 0.13 meV per atom in nine of ten, but about one magnetic run in fifty ended in another state."}, "notes": ["A learned potential took the relaxation's first steps, and DFT finished it. No distortion of lower symmetry was looked for, except any that an order of spins or orbitals brings, so the crystal may be unstable against one.", "The hull is built from a list of measured and predicted phases of these elements, in the same method. Most of those were relaxed by a learned potential and then loosely by DFT, which in a few left the potential's cell as it was.", "A label such as Al1 counts that element's sites, in the structure's order.", "The formation energy is relative to fcc Sr (ferromagnetic in r²SCAN, unlike the real metal; the moments lower that metal by about 8 meV per Sr atom), fcc Al, trigonal Se and O₂ molecules.", "Our list of phases has no other structure of this formula, so none was compared.", "The gap in r²SCAN is typically 20 to 30% too narrow, by our tests."], "structure": {"cell": {"a": 8.732, "c": 38.166}, "sites": [["Sr", "18e", 0.4131, 0, 0.25], ["Al", "6a", 0, 0, 0.25], ["Al", "6b", 0, 0, 0], ["Se", "36f", 0.0039, 0.2825, 0.6948], ["O", "36f", 0.0239, 0.1833, 0.0308], ["O", "36f", 0.0578, 0.2357, 0.3865], ["O", "36f", 0.092, 0.2061, 0.2208]], "relaxed_in": "r²SCAN", "before_relaxation": {"source": "a guess, made by putting other elements into another crystal's structure, and relaxing or resizing it with learned potentials", "space_group": "R-3c", "cell": {"a": 8.716, "c": 38.713}, "sites": [["Sr", "18e", 0.4139, 0, 0.25], ["Al", "6a", 0, 0, 0.25], ["Al", "6b", 0, 0, 0], ["Se", "36f", 0.0034, 0.2808, 0.6952], ["O", "36f", 0.0238, 0.1838, 0.0305], ["O", "36f", 0.0573, 0.2358, 0.3868], ["O", "36f", 0.0914, 0.2058, 0.2211]]}}, "values": {"formation_energy_eV_per_atom": -1.91, "energy_above_hull_meV_per_atom": 0, "cohesive_energy_eV_per_atom": 4.63, "band_gap_eV": 4.38, "gap_is_direct": false, "least_direct_gap_eV": 4.5, "density_g_per_cm3": 4.26, "volume_Å3_per_atom": 14.48, "magnetic_order": "none", "dimensions_of_bonding": 3, "is_polar": false, "nearest_neighbours_Å": {"Se–O": 1.66, "Al–O": 1.91, "Sr–O": 2.57}, "neighbours": {"Sr": "8 O at 2.57 to 2.67 Å [2 more O at 3.44 Å]", "Al1 and Al2": "6 O at 1.91 to 1.92 Å [AlO₆ octahedron, angles 86 to 95°]", "Se": "3 O (1 at 1.66 and 2 at 1.73 Å) [SeO₃ trigonal pyramid]", "O1 and O3": "1 Se at 1.73 Å, 1 Al at 1.91 to 1.92 Å (Se–O–Al 125 to 132°) and 1 Sr at 2.57 to 2.67 Å", "O2": "1 Se at 1.66 Å and 2 Sr at 2.60 and 2.62 Å"}, "shortest_distances_of_other_pairs_Å": {"Sr–Al": 3.61}, "lowest_mixture_of_other_formulas": [{"formula": "SrAl2(SeO3)4", "space_group": "P-1", "share_of_atoms": 0.655, "formation_energy_eV_per_atom": -1.812, "structure_is_by_analogy": true}, {"formula": "SrSeO3", "space_group": "P2_1/m", "share_of_atoms": 0.345, "formation_energy_eV_per_atom": -2.052, "structure_is_from": "the Materials Project"}], "energy_above_that_mixture_meV_per_atom": -15}, "notes_on_the_results": {"notes": ["Through its 8 O, Sr shares edges with 1 Al and 2 Se, and corners with 4 Sr, 2 Al and 4 Se. Through its 6 O, Al1 shares edges with 3 Sr, and corners with 6 Se. Through its 6 O, Al2 shares corners with 6 Sr and 6 Se. Through its 3 O, Se shares an edge with 1 Sr, and corners with 2 Sr and 2 Al.", "The relaxed crystal is itself among the listed phases, one built by analogy with a form of Sr₃Fe₂Se₆O₁₈.", "No moments survive from a start with parallel spins.", "The band gap is indirect, from the zone-boundary point k = (0, 0.5, 1) to Γ. The least direct gap lies at Γ. Here k is in the reciprocal axes of the conventional cell."]}, "run_times": {"relaxation_and_ground_state": ["The learned potential PET-MAD, first guess at the structure, which DFT may not use (58 atoms): 18 s on 4 vCPUs (AMD EPYC).", "r²SCAN single point, 2 runs (58 atoms): 10 s (49 k-points) and 14 s (16 k-points, spin-polarised) on 16 vCPUs (AMD EPYC).", "r²SCAN relaxation (58 atoms, 16 k-points, 5 steps): 14 s on 16 vCPUs (AMD EPYC).", "r²SCAN single point with band energies, 2 runs (58 atoms, 16 k-points): 12 s (bands at 8 k-points) and 24 s (bands at 27 k-points) on 16 vCPUs (AMD EPYC).", "Together these used 21 vCPU-minutes."]}}